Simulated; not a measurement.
{"formula": "TaS2", "space_group": "P6_3/mmc", "property": "surface energy and work function", "of": {"face": "(0 0 0 1)", "termination": "S, with Ta at 1.56 Å beneath it as cut"}, "method": {"name": "r²SCAN+rVV10 on a slab", "program": "dft", "known_error": "In our r²SCAN tests on four faces of Fe and Ni, work functions were 0.25 to 1.0 eV too low, and Fe's mean surface energy matched measurement; other magnets' are untested."}, "notes": ["The slab was started in the crystal's magnetic order, and no other was tried at the face.", "The surface stress is rough: in our test on one face of a metal, it went from 0.8 to 1.9 N/m with the mesh and the thickness.", "Layers, chains or molecules can stay where the learned potential left them, with forces under the limit, so the outer atoms' moves are unsure.", "The moments are sizes, for each element's outermost atoms, however deep those lie. Each is within a sphere whose radius is about 0.4 of its atom's shortest bond, so a change in that bond at the face changes the value by that alone.", "The cut breaks no bond between nearest neighbours.", "The slab is bare and stoichiometric. A learned potential (PET-OMat) chose its cut and starting positions, from which r²SCAN+rVV10 relaxed it. A reconstruction may have been missed, and no other thickness was tried.", "The values leave out spin–orbit coupling.", "The remaining notes are on the crystal's structure and ground state.", "The magnetic orders were compared without spin–orbit coupling, which is strong on Ta, and can change which is lowest."], "caution": "The crystal's structure or ground state is in some doubt; see the notes after the results.", "structure": {"cell": {"a": 3.326, "c": 13.351}, "sites": [["Ta", "2c", "1/3", "2/3", 0.25], ["S", "4e", 0, 0, 0.1334]], "relaxed_in": "r²SCAN+rVV10", "starting_structure": "a calculated one from the Materials Project", "slab": {"atoms": 6, "thickness_A": 13.4, "surface_cell": {"a": 3.33, "b": 3.33, "gamma": 120.0}}}, "values": {"surface_energy_J_per_m2": 0.12, "cleavage_energy_meV_per_A2": 15.2, "work_function_eV": 5.98, "tensile_surface_stress_averaged_over_directions_N_per_m": -0.2, "outer_atoms_move_out_from_slab_middle_A": {"S": 0.0}, "moment_within_spheres_of_topmost_atoms_μB": {"Ta": 0.29}, "their_moment_within_spheres_in_the_crystal_μB": {"Ta": 0.32}}, "measured": ["Measured on TaS2 (P63/mmc): work function 5.6 eV."], "ground_state": {"method": "r²SCAN+rVV10", "program": "dft", "energy_above_hull_meV_per_atom": 26, "magnetic_order": "ferromagnetic", "kind_of_order_is_decided_in_this_method": false}, "notes_on_the_results": {"notes": ["The remaining notes are on the crystal's structure and ground state.", "The crystal's relaxation moved far from the starting structure.", "The crystal lies 26 meV per atom above another structure of this formula, a measured one (COD 9007815) in space group P6_3/mmc too but with its atoms arranged differently.", "The magnetic order is undecided, since the lowest states are too close to rank with confidence. DFT often gives a metal weak moments that the real one lacks, so this one's may not be real.", "Spin–orbit coupling takes the ground state's largest spin moment from 0.31 to 0.18 μB."]}, "run_times": {"this_property": ["The learned potential PET-OMat, first guess at the structure, which DFT may not use (6 atoms): 7 s on 4 vCPUs (AMD EPYC).", "The learned potential PET-OMat, screening and relaxations of candidate slabs (at most 96 atoms, 15 faces): 2.6 min on 16 vCPUs (AMD EPYC).", "r²SCAN+rVV10 relaxation in a fixed cell (6 atoms, 121 k-points, spin-polarised, cell with vacuum, 3 steps): 6 s on 16 vCPUs (AMD EPYC).", "r²SCAN+rVV10 single point (6 atoms, 289 k-points, spin-polarised, cell with vacuum): 15 s on 4 vCPUs (AMD EPYC).", "r²SCAN+rVV10 single point (6 atoms, 1,445 k-points, spin-polarised): 9 s on 16 vCPUs (AMD EPYC).", "Together these used 48 vCPU-minutes."]}}